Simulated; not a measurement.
{"formula": "C2H6NaO3PSe", "space_group": "P2_1/c", "property": "effective masses", "method": {"name": "r²SCAN+rVV10 without spin–orbit coupling or phonons, as the bare bands' conductivity masses, averaged over each edge's carriers at 300 K", "program": "The DFT code and BoltzTraP2 26.3.1", "known_error": "We have no test on bands as narrow as its holes', whose masses depend strongly on the functional, and whose real carriers often hop as small polarons, while in our tests the electrons' masses of 12 semiconductors were 8% off HSE06's."}, "notes": ["The layers lie in the bc plane.", "A carrier's mass is the harmonic mean over directions.", "The distance to the next band is the least at one k-point, among the states within 0.1 eV of the edge.", "A density-of-states mass gives the effective density of states at 300 K, and can lie under the conductivity mass where a band isn't parabolic.", "Values are capped at 50 mₑ. A heavier mass is only rough, and the interpolation's noise can make it far too light.", "The remaining notes are on the crystal's structure and ground state.", "The gap in r²SCAN+rVV10 is typically 20 to 30% too narrow, by our tests."], "structure": {"cell": {"a": 10.811, "b": 8.912, "c": 6.524, "beta": 93.95}, "sites": [["Na", "4e", 0.0266, 0.2203, 0.4136], ["H", "4e", 0.2503, 0.0953, 0.3486], ["H", "4e", 0.1741, 0.5777, 0.782], ["H", "4e", 0.3269, -0.0431, 0.2066], ["H", "4e", 0.3382, 0.1953, 0.6503], ["H", "4e", 0.452, 0.1688, 0.8613], ["H", "4e", 0.4874, 0.1211, 0.607], ["C", "4e", 0.2374, 0.4919, 0.7322], ["C", "4e", 0.4144, 0.126, 0.7139], ["P", "4e", 0.165, 0.5165, 0.3393], ["O", "4e", 0.1008, 0.6616, 0.3768], ["O", "4e", 0.1035, 0.0936, 0.6918], ["O", "4e", 0.1878, 0.0803, 0.0472], ["Se", "4e", 0.3542, 0.5798, 0.2484]], "relaxed_in": "r²SCAN+rVV10", "starting_structure": "a measured one from the Crystallography Open Database"}, "values": {"electron_mass_mₑ": 2.3, "electron_masses_by_direction_mₑ": {"at 7° from the normal to the bc plane": 1.9, "along b": 2.3, "at 7° from c": 3.1}, "electron_mass_within_layers_mₑ": 2.6, "electron_density_of_states_mass_mₑ": 2.5, "effective_density_of_conduction_states_at_300_K_per_cm3": 9.7e+19, "conduction_bottom_at": "Γ", "distance_to_the_next_conduction_band_eV": 0.23, "hole_mass_mₑ": 7.2, "hole_masses_by_direction_mₑ": {"along c": 4.0, "along b": 6.4, "normal to the bc plane": "over 50"}, "hole_mass_within_layers_mₑ": 4.9, "hole_density_of_states_mass_mₑ": 5.9, "effective_density_of_valence_states_at_300_K_per_cm3": 3.6e+20, "valence_top_at": "Γ", "distance_to_the_next_valence_band_eV": 0.0}, "ground_state": {"method": "r²SCAN+rVV10", "program": "dft", "energy_above_hull_meV_per_atom": 128, "magnetic_order": "none"}, "notes_on_the_results": {"notes": ["Holes, whose edge lies at Γ: 3.95 mₑ along c, 6.41 along b and 140 normal to the bc plane, with a harmonic mean of 7.21. Within the layers the mass runs from 3.95 mₑ along c to 6.41 along b, with a harmonic mean of 4.89. Their density-of-states mass, with all bands and valleys, is 5.88 mₑ. At the edge's own wavevector, the next band lies 0.11 eV lower. Among the states within 0.1 eV of the edge, that vertical distance falls to zero.", "The remaining notes are on the crystal's structure and ground state.", "Its volume ends 8% smaller than in the measured structure from which it began. The calculation leaves out thermal and zero-point expansion."]}, "run_times": {"this_property": ["r²SCAN+rVV10 single point with band energies, 5 runs (56 atoms, 16 k-points): from 17 s (bands at 32 k-points) to 71 s (bands at 320 k-points) on 16 vCPUs (AMD EPYC), summing to 4.1 min.", "BoltzTraP2, band interpolation and Boltzmann transport (56 atoms, 8 bands, 478 irreducible k-points): 3 s on 4 vCPUs (Intel Xeon).", "Together these used 66 vCPU-minutes."]}}